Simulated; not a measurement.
{"formula": "Ag2HgGeTe2S2", "space_group": "C2", "property": "quasiparticle band gap", "method": {"name": "G₀W₀ from r²SCAN, without phonons or spin–orbit coupling, but for the values that name the coupling", "program": "dft", "known_error": "In our tests on 16 compounds of silver, whose filled d levels lie near the valence top, G₀W₀ from r²SCAN was 0.2 eV narrower than the measured gap on average."}, "notes": ["For the gap with spin–orbit coupling, each band edge is moved as the coupling moves it in r²SCAN.", "The DFT code gives the quasiparticle levels, and our own scripts extrapolate them in plane waves and k-points and interpolate them onto a denser mesh of k-points.", "Coordinates of k are in the reciprocal axes of the conventional cell."], "structure": {"cell": {"a": 13.286, "b": 5.929, "c": 5.912, "beta": 114.69}, "sites": [["Ag", "4c", 0.245, 0, 0.3191], ["Hg", "2a", 0, 0.4226, 0], ["Ge", "2b", 0, 0.9197, 0.5], ["Te", "4c", 0.139, 0.1829, 0.8427], ["S", "4c", 0.1063, 0.7268, 0.3582]], "relaxed_in": "r²SCAN+rVV10", "starting_structure": "a calculated one from the Open Quantum Materials Database"}, "values": {"band_gap_eV": 0.84, "gap_type": "direct", "valence_top_at": "Γ", "conduction_bottom_at": "Γ", "least_direct_gap_eV": 0.84, "numerical_error_eV": 0.07, "quasiparticle_weight_at_valence_top": 0.73, "quasiparticle_weight_at_conduction_bottom": 0.75, "gap_between_the_same_states_in_r²SCAN_eV": 0.46, "gap_between_the_same_states_with_bare_exchange_eV": 4.7, "band_gap_with_spin_orbit_eV": 0.73, "valence_top_with_spin_orbit_at": "near k = (0.01, 0, 0.01)", "conduction_bottom_with_spin_orbit_at": "near k = (0.01, 0, 0.01)", "least_direct_gap_with_spin_orbit_eV": 0.73}, "ground_state": {"method": "r²SCAN+rVV10", "program": "dft", "energy_above_hull_meV_per_atom": 47, "band_gap_eV": 0.41, "band_gap_with_spin_orbit_eV": 0.3, "magnetic_order": "none"}, "notes_on_the_results": {"notes": ["G₀W₀ starts from r²SCAN without rVV10, whose gap on this structure is 0.43 eV.", "On 72 k-points, with the screening and the empty bands cut off at 100 eV, G₀W₀'s gap is an unconverged 0.77 eV. Extrapolating the mesh, from 32 and 72 points, changes that by +0.06 eV. Extrapolating the basis, by runs with harder PAW files and cutoffs of up to 260 eV on a coarser mesh, and by a remainder that is fitted to higher cutoffs in small cells, changes it by +0.01 eV. The numerical error is about ±0.07 eV, mostly from the k-mesh.", "With the coupling, r²SCAN's least direct gap is 0.34 eV. Its bands are taken not to be inverted, since the states on the gap's two sides don't exchange their weights on the elements."]}, "run_times": {"this_property": ["G₀W₀@r²SCAN quasiparticle energies with their ground state, 2 runs (8 atoms): 27 s (32 k-points, 538 bands, 100 eV screening cutoff) and 40 s (4 k-points, 2,072 bands, 260 eV screening cutoff) on 16 vCPUs (Intel Xeon).", "G₀W₀@r²SCAN quasiparticle energies with their ground state (8 atoms, 72 k-points, 538 bands, 100 eV screening cutoff): 38 s on 60 vCPUs (AMD EPYC).", "G₀W₀@r²SCAN quasiparticle energies with their ground state, 3 runs (8 atoms, 4 k-points): from 17 s (538 bands, 100 eV screening cutoff) to 60 s (1,076 bands, 165 eV screening cutoff) on 4 vCPUs (Intel Xeon), summing to 1.9 min.", "r²SCAN+rVV10 single point with band energies, 2 runs (8 atoms, 120 k-points): 19 s (bands at 3 k-points) and 34 s (bands at 29 k-points) on 4 vCPUs (Intel Xeon).", "r²SCAN single point, 2 runs (8 atoms): 6 s (48 k-points) and 11 s (200 k-points) on 4 vCPUs.", "r²SCAN single point with band energies, 5 runs (8 atoms): from 7 s (75 k-points, bands at 7 k-points) to 35 s (120 k-points, bands at 179 k-points) on 4 vCPUs, summing to 93 s.", "r²SCAN+SOC single point with band energies (8 atoms, 75 k-points, with a search for the band edges over many further k-points): 2.0 min on 4 vCPUs (AMD EPYC 7R43).", "r²SCAN+SOC single point with band energies (8 atoms, 75 k-points, bands at 7 k-points): 24 s on 16 vCPUs (Intel Xeon).", "Together these used 89 vCPU-minutes."]}}